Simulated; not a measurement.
{"formula": "Rb2K5O2Br3", "space_group": "I4/mmm", "property": "refractive index and optical absorption", "method": {"name": "r²SCAN+rVV10 by independent particles, moved to HSE06's gap, without excitons, local fields, phonons or spin–orbit coupling", "program": "dft", "known_error": "In our tests on 54 crystals with direct gaps over 1.2 eV, it missed the refractive index measured below the gap by 3% on average, while Abbe numbers were about a quarter too high, and absorption near the edge was often only half the measured."}, "notes": ["The onsets share the error of HSE06's gap. In our tests on 150 semiconductors to which it gave 1 to 4 eV, HSE06 missed the measured gap by 0.3 eV on average, and was up to about 1 eV too narrow in ionic ones.", "The remaining notes are on the crystal's structure and ground state.", "The gap in r²SCAN+rVV10 is typically 20 to 30% too narrow, by our tests."], "structure": {"cell": {"a": 5.143, "c": 27.315}, "sites": [["Rb", "4e", 0, 0, 0.1919], ["K", "2a", 0, 0, 0], ["K", "8g", 0, 0.5, 0.0932], ["O", "4e", 0, 0, 0.095], ["Br", "2b", 0, 0, 0.5], ["Br", "4e", 0, 0, 0.3205]], "relaxed_in": "r²SCAN+rVV10", "starting_structure": "a calculated one from the Alexandria database"}, "values": {"refractive_index_at_long_wavelengths": 1.63, "electronic_permittivity": 2.67, "refractive_index_at_589_nm": 1.7, "refractive_index_at_589_nm_by_polarisation": {"across c": 1.69, "along c": 1.73}, "birefringence_at_long_wavelengths": 0.034, "birefringence_at_589_nm": 0.038, "abbe_number": null, "onset_of_direct_absorption_at_1_per_μm_eV": 2.34, "onset_above_band_gap_eV": 0.19, "onset_of_direct_absorption_at_10_per_μm_eV": 5.58, "direct_absorption_at_589_nm_per_μm": 0, "efficiency_of_an_ideal_solar_cell_0.5_μm_thick_by_direct_absorption_percent": 14.5}, "ground_state": {"method": "r²SCAN+rVV10", "program": "dft", "energy_above_hull_meV_per_atom": 0, "magnetic_order": "none"}, "notes_on_the_results": {"notes": ["Every transition is moved up by 0.90 eV, which makes the least direct gap 2.15 eV, as in HSE06. That is also its band gap.", "The transition across r²SCAN+rVV10's least direct gap, at Γ, is weak: its Kane energy 2|p|²/m is 0.27 eV, as a mean over polarisations (0.40 across c and 0.00 along c). That is summed over the 2 transitions within about 0.03 eV of the lowest. No transition at that point up to 3.0 eV higher has a mean Kane energy of 1 eV.", "Some polarisation reaches 1 per μm at 2.23 eV, and at 2.37 eV all of them do, a spread of 0.14 eV. By axis, it is first reached at 2.23 eV across c and 2.37 eV along c.", "Up to 9 eV, the mean ε₂, smoothed by 0.1 eV, has a peak of 3.0 at 8.1 eV.", "The mean index rises by 0.0172 from 656 to 486 nm, for an Abbe number of 41.0, which doesn't count, since the crystal absorbs at or near those wavelengths.", "Sunlight (AM1.5G) offers 11.5 mA/cm² above the band gap of 2.15 eV, of which a film 500 nm thick on a mirror, with no reflection at its front, absorbs 8.5. With only the radiative loss of a perfect absorber with that gap, a film's efficiency would be 14.5%."]}, "run_times": {"this_property": ["HSE06 single point with band energies (12 atoms, 49 k-points, bands at 4 k-points): 48 s on 16 vCPUs (Intel Xeon).", "r²SCAN+rVV10 single point with independent-particle optics (12 atoms, 49 k-points, 112 bands, k·p interpolation between the k-points): 46 s on 4 vCPUs (Intel Xeon).", "r²SCAN+rVV10 single point with independent-particle optics (12 atoms, 49 k-points, 1 k-point for the optics, 20 empty bands): 41 s on 4 vCPUs (Intel Xeon).", "Together these used 19 vCPU-minutes."]}}